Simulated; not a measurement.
{"formula": "HfMoGa6", "space_group": "P4/mmm", "property": "magnetic ground state among collinear orders", "method": {"name": "r²SCAN", "program": "dft", "known_error": "On metals with no moment on V to Ni or in an f shell in our tests, it told rightly whether a magnet has a net moment or is an antiferromagnet in 4 of 7, gave moments to 7 of 18 that have no magnetic order, and made weak magnets' moments several times too large. Its competing phases and elements may have used any of our builds. Put on one zero, their energies agreed within 0.13 meV per atom in nine of ten, but about one magnetic run in fifty ended in another state."}, "notes": ["The moments are spins alone, and a site's is that within a sphere whose radius is about 0.4 of its atom's shortest bond.", "The polarisation is averaged over about 0.1 eV."], "caution": "Some of these results are doubtful; see the notes after them.", "structure": {"cell": {"a": 3.804, "c": 8.734}, "sites": [["Hf", "1a", 0, 0, 0], ["Mo", "1d", 0.5, 0.5, 0.5], ["Ga", "1b", 0, 0, 0.5], ["Ga", "1c", 0.5, 0.5, 0], ["Ga", "4i", 0, 0.5, 0.2559]], "relaxed_in": "r²SCAN", "starting_structure": "a calculated one, made by putting other elements into a structure from the Materials Project or the Crystallography Open Database and relaxing it with the learned potential PET-OMat"}, "values": {"magnetic_order": "ferromagnetic", "kind_of_order_is_decided_in_this_method": true, "net_moment_μB_per_formula_unit": 0.29, "magnetisation_T": 0.026, "site_moments_μB": {"Mo": [0.41, 0.05]}, "spin_polarisation_at_fermi_level_percent": 30, "list_of_orders": [{"order": "parallel spins", "energy_meV_per_magnetic_atom": -9.6}, {"order": "no moments", "energy_meV_per_magnetic_atom": 0}]}, "ground_state": {"method": "r²SCAN", "program": "dft", "energy_above_hull_meV_per_atom": 50}, "notes_on_the_results": {"notes": ["By their coarse meshes of k-points, the list's energies can be several meV off.", "In a separate calculation of its elastic constants at 0 K, a strain lowered the structure's energy, so it came out mechanically unstable. These values are for it undistorted.", "DFT often gives a metal weak moments that the real one lacks, so this one's may not be real.", "This is the lowest state found from eight collinear starts. The list's distances and energies, per magnetic atom, are from rougher runs with fewer k-points, on the structure relaxed from parallel spins. With the two compared states relaxed and with the full k-points, the best other state lies 5.7 meV per magnetic atom higher. The atoms that count as magnetic here are half of the Mo.", "Its bands and formation energy have no values with spin–orbit coupling, since the further runs for that didn't find the crystal's magnetic state again."]}}